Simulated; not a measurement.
{"formula": "Sr2Co2O5", "space_group": "P4/mmm", "property": "magnetic ground state among collinear orders", "method": {"name": "r²SCAN+U (U = 2.3 eV on Co)", "program": "dft", "known_error": "On oxides and halides with a U in our tests, it told rightly whether a magnet has a net moment or is an antiferromagnet in 158 of 184, missed measured ordered moments by 0.3 μB on average, and gave an order to 10 of 11 that really have none. Its competing phases and elements may have used any of our builds. Put on one zero, their energies agreed within 0.13 meV per atom in nine of ten, but about one magnetic run in fifty ended in another state."}, "notes": ["The moments are spins alone, and a site's is that within a sphere whose radius is about 0.4 of its atom's shortest bond.", "A label such as Co1 counts that element's sites, in the structure's order.", "In our tests on oxides, the gap in r²SCAN with a U missed measured ones by 0.5 eV on average, and was about as often too wide as too narrow."], "caution": "Some of these results are doubtful; see the notes after them.", "structure": {"cell": {"a": 5.57, "c": 3.619}, "sites": [["Sr", "2e", 0, 0.5, 0.5], ["Co", "1a", 0, 0, 0], ["Co", "1c", 0.5, 0.5, 0], ["O", "1b", 0, 0, 0.5], ["O", "4j", 0.2667, 0.2667, 0]], "relaxed_in": "r²SCAN+U (U = 2.3 eV on Co)", "starting_structure": "a calculated one from the Materials Project"}, "values": {"magnetic_order": "antiferromagnetic", "kind_of_order_is_decided_in_this_method": false, "net_moment_μB_per_formula_unit": 0.0, "site_moments_μB": {"Co1": [2.82, -2.82], "Co2": [1.8, -1.8], "O2": [0.08, -0.08]}, "list_of_orders": [{"order": "the ground state's order (spins opposed in all of the Co1–Co1 pairs at 3.62 Å, none of the Co1–Co2 pairs at 3.93 Å and none of the Co1–Co1 pairs at 5.56 Å)", "energy_meV_per_magnetic_atom": -83}, {"order": "spins opposed in all of the Co1–Co1 pairs at 3.62 Å, half of the Co1–Co2 pairs at 3.93 Å and half of the Co1–Co1 pairs at 5.56 Å", "energy_meV_per_magnetic_atom": -60}, {"order": "spins opposed in all of the Co1–Co1 pairs at 3.62 Å, half of the Co1–Co2 pairs at 3.93 Å and all of the Co1–Co1 pairs at 5.56 Å", "energy_meV_per_magnetic_atom": -45}, {"order": "spins opposed in all of the Co1–Co1 pairs at 3.62 Å, all of the Co1–Co2 pairs at 3.93 Å and none of the Co1–Co1 pairs at 5.56 Å", "energy_meV_per_magnetic_atom": -5.6}, {"order": "parallel spins", "energy_meV_per_magnetic_atom": 0}]}, "ground_state": {"method": "r²SCAN+U", "program": "dft", "energy_above_hull_meV_per_atom": 32}, "notes_on_the_results": {"notes": ["By their coarse meshes of k-points, the list's energies can be several meV off.", "Another structure of this formula, one from the Materials Project in space group Pnma, lies 31 meV per atom below the crystal.", "Spins are opposed in all of the Co1–Co1 pairs at 3.62 Å and in all of the Co2–Co2 pairs at 3.62 Å. The spins form alternating (001) layers, 3.6 Å apart. The pairs that O bridges at over 140° are Co–O–Co at 3.62 Å (180°), all opposed; and Co–O–Co at 3.94 Å (180°), all parallel.", "This is the lowest state found from ten collinear starts. The list's distances and energies, per Co, are from rougher runs with fewer k-points, on the structure relaxed from parallel spins. With the two compared states relaxed and with the full k-points, this state lies 84 meV per Co below parallel spins. The list leaves out further states, from +22 up. In the list, the state at 0 is a metal.", "The electrons with a U may settle in several states, and this is the lowest that a search found in this cell. The orbitals with a U have less symmetry than the starting structure, and the atoms were free to follow. A run that starts from free atoms' orbitals, with high parallel spins, ends instead in a metal. That lies 54 meV per atom above the lowest state that a search of the orbitals finds, with both on a starting guess that a learned potential had relaxed and DFT hadn't."]}}